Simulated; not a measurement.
{"formula": "Fe2NbGa", "space_group": "Fm-3m", "property": "altermagnetism and spin splitting", "method": {"name": "r²SCAN", "program": "dft", "known_error": "Its classing of a given order agreed with a second analysis for all 137 antiferromagnets in our tests, so it is as sure as the calculated order and structure."}, "notes": ["The remaining notes are on the crystal's structure and ground state.", "r²SCAN puts the magnetic metals Cr, Fe and Co too low in energy beside many of their compounds, so one that has been made can seem unstable, most of all where that element is among its competing phases.", "r²SCAN can give a metal moments that are too large, or that the real one lacks, and can choose the wrong order."], "caution": "The crystal's structure or ground state is in some doubt; see the notes after the results.", "structure": {"cell": {"a": 6.004}, "sites": [["Fe", "8c", 0.25, 0.25, 0.25], ["Nb", "4a", 0, 0, 0], ["Ga", "4b", 0.5, 0.5, 0.5]], "relaxed_in": "r²SCAN", "starting_structure": "a calculated one from the Open Quantum Materials Database"}, "values": {"is_altermagnet": false, "largest_spin_moment_within_a_sphere_μB": 2.21}, "ground_state": {"method": "r²SCAN", "program": "dft", "energy_above_hull_meV_per_atom": 91, "magnetic_order": "antiferromagnetic"}, "notes_on_the_results": {"notes": ["In the calculated order, spins are opposed in 1/3 of the Fe–Fe pairs at 3.00 Å and in 2/3 at 4.25 Å. The real crystal's pattern can be another.", "It isn't an altermagnet, since a translation takes one spin's atoms to the other's, which makes the two spins' bands the same at every k-point. None of the orders that were searched is one.", "The remaining notes are on the crystal's structure and ground state.", "In its magnetic order, a distortion strains the crystal by up to 0.9%, which is averaged out in the structure that is given."]}}